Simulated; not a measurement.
{"title": "Cl₂ breaking the Si–O back bond of (*O)₃SiF, on amorphous SiO₂ with 1.4 free OH per nm², at site 2", "sort": "cleavage of a back bond", "process": "chemical etching, by neutral molecules or atoms in a vacuum, with no ions, light or solvent", "equation": "(*O)₃SiF + Cl₂(g) → (*O)₂SiClF + *OCl", "notation": "A star marks an atom that is bound to the rest of the solid, a dot a dangling bond, and (g) one molecule or atom in the gas.", "surface": "amorphous SiO₂ with 1.4 free OH per nm². On the reacting Si atom, F took the place of OH. The values are those of this slab's site 2 alone, and a glass's other sites can differ widely, even with the same formula.", "molecules": ["Cl₂, chlorine"], "series": [{"series": "A molecule breaks one of a surface atom's bonds (the proton's relay: none; the surface: amorphous SiO₂ with 1.4 free OH per nm²; the site: 2; the bond: to *O (a back bond); the atom's end groups: F; the atom's bonds to the solid: 3)", "what_changes": "the etchant", "here": "Cl₂"}, {"series": "A molecule breaks one of a surface atom's bonds (the etchant: Cl₂; the proton's relay: none; the atom's end groups: F; the atom's bonds to the solid: 3; the kind of bond: one to the solid)", "what_changes": "the surface and its site", "here": "amorphous SiO₂ with 1.4 free OH per nm²; site 2; (*O)₃SiF; bond to *O (a back bond)"}, {"series": "A molecule breaks one of a surface atom's bonds (the etchant: Cl₂; the proton's relay: none; the surface: amorphous SiO₂ with 1.4 free OH per nm²; the site: 2; the atom's end groups at first: F; the kind of bond: one to the solid; the earlier steps' gas: HF)", "what_changes": "the number of earlier steps on that atom", "here": "0, (*O)₃SiF, bond to *O (a back bond)"}], "method": {"slab": "The slab was cut from a glass that the learned potential PET-MAD-S 1.6 quenched from the melt, and that r²SCAN+rVV10 relaxed to zero stress. Its lower part is held, and the cut bonds there are capped with H or OH. That potential chose which silanols to condense, and annealed the top, and r²SCAN+rVV10 then chose among several forms. For this record DFT relaxed all but the 34 held atoms of the slab's 94 (Si₂₉H₇O₅₇F), in a periodic cell of 12.05 by 12.04 Å at 91° (1.45 nm²) that is 25 Å high. The cell's sides and the held atoms' places were set beforehand, with our DFT code, another plane-wave PAW code.", "dft": "Plane-wave PAW DFT in VASP 6.6.1, with a cutoff of 500 eV, the Γ point alone, Gaussian smearing of 0.01 eV and a dipole correction. Each gas is one molecule in a box, at the same cutoff. The PAW datasets are VASP's Cl_h, F_GW_new, H_GW, O_GW_new and Si, whose projectors are applied in real space on slabs. Structures were converged on r²SCAN+rVV10's own forces, to 0.03 eV/Å unless a doubt says otherwise, by our optimiser, in which a learned potential only chooses the next point. A few later relaxations took BFGS steps instead. Each energy is then a single point from a fresh start, with its total moment held at a whole number. Where a closed shell on a slab had orbitals that polarise easily, or a narrow gap, a start with opposed moments was tried too, and a triplet if that won, if the gap was narrow or, in r²SCAN+rVV10, if one atom had filled and empty levels close together. A molecule with a small gap was tried at other total moments. Other methods began from r²SCAN+rVV10's moments, and on a slab kept an open shell's total. The lowest state is given, and that search can miss a lower one. The values in HSE06-D3(BJ), rev-vdW-DF2 and RPBE are such single points on r²SCAN+rVV10's structures, and not those methods' own minima or saddles. RPBE has no dispersion term, so can put a state that dispersion binds, as it does a large adsorbed molecule, far too high. Short launches in RPBE start each run, seed its spins, and print the charges of r²SCAN+rVV10's orbitals, which they then hold still. Their energies and forces, of which VASP can warn, aren't used. HSE06's exact exchange is on VASP's coarser grid (PRECFOCK = Fast), which by an estimate puts about 1% of such cases off by 0.02 to 0.05 eV, or over 10% of a small value.", "search": "Paths were searched with the potential PET-MAD (PET-MAD-S 1.6, learned from r²SCAN without spin), with D3(BJ) added. From 3 choices of reacting atoms it relaxed 179 poses with the bonds half made, tried to climb from 26 of them to saddles, and drove the bonds from 16 other starts, and found 6 paths, repeats included. 3 of the lowest paths were then tried in DFT. The record gives one that runs downhill from the gas if there is one, and otherwise the lowest, preferring those without side reactions. Each saddle has a negative curvature in DFT, and was followed down on both sides. A lower path, or another reaction altogether, may exist. Any barrier between the gas and the path's start wasn't searched for in DFT. Beside those counts, a second search from 40 new starts, with another learned potential, offered DFT no further path. Paths that begin after some other reaction were refused. That was so for 1 of the first search's tries, so another reaction may come first. The lowest product was also sought by a second search, from new starts.", "zero_point_terms": "They are harmonic, from the vibrations of 8 atoms at and around the reacting bonds, with all the others held. DFT's are from central differences of 0.03 Å, which soften the turning of an X–H, so that a free H₂'s or HF's reads up to about 200i cm⁻¹. "}, "known_errors": ["Where 17 saddles from the same search were set against experiments, mostly for small molecules on silicon and metals, r²SCAN+rVV10's energy from the gas was off by 0.38 eV on average (70% of their mean size), and too low in 16. Against seven measured activation energies of eliminations from silanes, halodisilanes and germanes in the gas, r²SCAN+rVV10 with zero-point terms was off by 0.18 eV on average (8%), and missed our mark on the changes between like reactions (0.28 eV off, or about 100% of their mean size). On those molecules ωB97M-V (7%) and CCSD(T) (5%) met our marks. The highest step of one atom's removal didn't predict the measured activation energies of eight whole etches of Si and SiO₂, and missed our mark. Three of those, all by halogens or their atoms, had a stage for which no path to a stable product was found, and the other five were off by 0.8 eV on average (about 80%). These checks, and any counts of repeated searches, are from calculations in our DFT code, another code. The quickest 26 of 28 steps that were searched afresh in both codes had the same sort of outcome, though in one a search found only a part of the path. Their r²SCAN+rVV10 barriers and other energies differed by a mean 0.018 eV (under 2%), and by at most 0.05 eV but for two reaction energies (0.13 and 0.28 eV), whose searches probably found different products. The other 2 weren't compared.", "In a random 44 steps with a whole barrier, a harder search from another seed moved that by a mean 0.04 eV (3%), and lowered no highest saddle by over 0.05 eV, but in two it found only a barrier 0.3 or 0.5 eV (5 or 48%) higher. Of eight with a partial or stray path, it lowered one by 1.05 eV (75% of those barriers' mean). Of 11 with no barrier, it gave a saddle in one. ", "Energies are electronic ones, extrapolated to no smearing, with no zero-point, thermal or entropy terms and no spin–orbit coupling. They hold for this slab and coverage, and the slab's size wasn't varied for this case."], "doubts": ["In this step both of the molecule's halves form new bonds. A step in which one atom is taken and the rest escapes as a radical wasn't searched, and may be easier.", "This is one patch of 1.5 nm² of one glass, whose sites differ from each other and from other patches'. It has strained small rings, and hollows about 5 Å deep. Its two silanols are a vicinal pair, with no hydrogen bond. One top Si is strongly flattened, and may be unusually reactive.", "Some of these results are doubtful; see the notes after them."], "reacting_bonds": {"mechanism_searched": "The reacting Si atom gains Cl, and the O atom from which it parts gains Cl.", "site_and_mechanism": "directly", "bonds_to_form": ["Si72–Cl95", "O70–Cl96"], "bonds_to_break": ["Cl95–Cl96", "Si72–O70"]}, "outcome": "One saddle was found on the path.", "values": [{"quantity": "barrier", "definition": "The energy of the saddle less that of the adsorbed complex. The path itself starts 0.05 eV above the latter, and no barrier between those two was calculated.", "eV": {"r²SCAN+rVV10": 3.44, "HSE06-D3(BJ)": 3.82, "rev-vdW-DF2": 3.27, "RPBE": 3.36}, "agreement": "The slab's 3 methods with dispersion span 0.55 eV, or 16% of r²SCAN+rVV10's value.", "zero_point_term_to_add_eV": {"r²SCAN+rVV10": -0.03}}, {"quantity": "saddle's energy from the gas", "definition": "The energy of the saddle less that of the reactants apart. It's negative where the saddle lies below the gas's level.", "eV": {"r²SCAN+rVV10": 3.08, "HSE06-D3(BJ)": 3.43, "rev-vdW-DF2": 2.93, "RPBE": 3.49}, "agreement": "The slab's 3 methods with dispersion agree on the sign, and span 0.50 eV, or 16% of r²SCAN+rVV10's value. RPBE, without dispersion, has the same sign as r²SCAN+rVV10.", "zero_point_term_to_add_eV": {"r²SCAN+rVV10": -0.02}}, {"quantity": "reverse barrier", "definition": "The energy of the saddle less that of the path's end.", "eV": {"r²SCAN+rVV10": 2.96, "HSE06-D3(BJ)": 3.26, "rev-vdW-DF2": 2.68, "RPBE": 2.4}, "agreement": "The slab's 3 methods with dispersion span 0.58 eV, or 20% of r²SCAN+rVV10's value.", "zero_point_term_to_add_eV": {"r²SCAN+rVV10": -0.05}}, {"quantity": "largest rise", "definition": "Each method's own largest rise from one state to a later one, between the reactants and the products, among the states that it calculated. In r²SCAN+rVV10 it's from the adsorbed complex to the saddle.", "eV": {"r²SCAN+rVV10": 3.44, "HSE06-D3(BJ)": 3.82, "rev-vdW-DF2": 3.27, "RPBE": 3.49}, "agreement": "The slab's 3 methods with dispersion span 0.55 eV, or 16% of r²SCAN+rVV10's value.", "zero_point_term_to_add_eV": {"r²SCAN+rVV10": -0.03}}, {"quantity": "adsorption energy", "definition": "The energy of the adsorbed complex less that of the reactants apart. It's negative where the gas binds, before it reacts. Only places near the reacting sites were searched.", "eV": {"r²SCAN+rVV10": -0.36, "HSE06-D3(BJ)": -0.39, "rev-vdW-DF2": -0.34, "RPBE": 0.13}, "agreement": "The slab's 3 methods with dispersion agree on the sign, and span 0.05 eV, or 14% of r²SCAN+rVV10's value. RPBE, without dispersion, has the opposite sign to r²SCAN+rVV10.", "zero_point_term_to_add_eV": {"r²SCAN+rVV10": 0.01}}, {"quantity": "reaction energy", "definition": "The energy of the path's end less that of the reactants apart. It's negative where the step releases energy. The product is the minimum in which this path ends, and may not be the lowest.", "eV": {"r²SCAN+rVV10": 0.12, "HSE06-D3(BJ)": 0.17, "rev-vdW-DF2": 0.24, "RPBE": 1.09}, "agreement": "The slab's 3 methods with dispersion agree on the sign, and span 0.12 eV, or 100% of r²SCAN+rVV10's value. RPBE, without dispersion, has the same sign as r²SCAN+rVV10.", "zero_point_term_to_add_eV": {"r²SCAN+rVV10": 0.03}}, {"quantity": "reaction energy to the lowest product found", "definition": "The same equation's energy, to the lowest product found, which was built from another form of it by exchanging the places of unlike groups on one or two atoms, and relaxed by DFT. No path to that product was calculated. This case's series take this value. Its route or site: directly. In it Si72 is bonded to F94, O60, O70 and Cl95; O91 is bonded to Si74 and Cl96; Cl95 is bonded to Si72; Cl96 is bonded to O91.", "eV": {"r²SCAN+rVV10": -0.6, "HSE06-D3(BJ)": -0.59, "rev-vdW-DF2": -0.38, "RPBE": 0.05}, "agreement": "The slab's 3 methods with dispersion agree on the sign, and span 0.22 eV, or 37% of r²SCAN+rVV10's value. RPBE, without dispersion, has the opposite sign to r²SCAN+rVV10."}], "rate_constants": {"about": "log₁₀ of rates in s⁻¹ over one saddle at one site, by harmonic transition-state theory. Each takes its method's energies, and r²SCAN+rVV10's quantum vibrations of the atoms that the zero-point terms cover, with those under 50 cm⁻¹ raised to that. The spread is that of the methods with dispersion. It isn't the whole error, since tunnelling, other paths, anharmonic motion and the other atoms' entropy are left out. None is given where a barrier is too low for the theory, or from a molecule that the method binds by under 3kT. They haven't been checked against measurements, and aren't rates of growth or etching.", "tables": [{"of": "From the gas over the saddle. It's for a free site and an ideal gas at 1 Torr, and holds while adsorbed molecules mostly desorb again. None is given where they would mostly fill the site.", "rates": [{"celsius": 25, "log10_per_second": {"r²SCAN+rVV10": -49.9, "HSE06-D3(BJ)": -55.9, "rev-vdW-DF2": -47.4, "RPBE": -56.9}, "spread_in_decades": 8.5}, {"celsius": 250, "log10_per_second": {"r²SCAN+rVV10": -27.4, "HSE06-D3(BJ)": -30.8, "rev-vdW-DF2": -25.9, "RPBE": -31.4}, "spread_in_decades": 4.9}, {"celsius": 600, "log10_per_second": {"r²SCAN+rVV10": -15.2, "HSE06-D3(BJ)": -17.3, "rev-vdW-DF2": -14.4, "RPBE": -17.6}, "spread_in_decades": 2.9}]}, {"of": "From the adsorbed complex over the saddle. The molecule can desorb instead, so this doesn't rank gases by how readily they react.", "rates": [{"celsius": 25, "log10_per_second": {"r²SCAN+rVV10": -46.1, "HSE06-D3(BJ)": -52.5, "rev-vdW-DF2": -43.2, "RPBE": null}, "spread_in_decades": 9.3}, {"celsius": 250, "log10_per_second": {"r²SCAN+rVV10": -21.2, "HSE06-D3(BJ)": -24.9, "rev-vdW-DF2": -19.6, "RPBE": null}, "spread_in_decades": 5.3}, {"celsius": 600, "log10_per_second": {"r²SCAN+rVV10": -8.0, "HSE06-D3(BJ)": -10.2, "rev-vdW-DF2": -7.1, "RPBE": null}, "spread_in_decades": 3.1}]}, {"of": "Backwards from the path's end over the saddle. ", "rates": [{"celsius": 25, "log10_per_second": {"r²SCAN+rVV10": -36.6, "HSE06-D3(BJ)": -41.7, "rev-vdW-DF2": -32.0, "RPBE": -27.2}, "spread_in_decades": 9.7}, {"celsius": 250, "log10_per_second": {"r²SCAN+rVV10": -15.3, "HSE06-D3(BJ)": -18.2, "rev-vdW-DF2": -12.6, "RPBE": -9.9}, "spread_in_decades": 5.6}, {"celsius": 600, "log10_per_second": {"r²SCAN+rVV10": -3.9, "HSE06-D3(BJ)": -5.6, "rev-vdW-DF2": -2.3, "RPBE": -0.7}, "spread_in_decades": 3.3}]}]}, "states": {"about": "All of these are r²SCAN+rVV10's, unless a key names another method. An atom's number is its place in the cell, and a bonded neighbour is any atom within about 1.3 times the sum of the covalent radii, which at a saddle can be a mere contact. Energies count from the surface before the step, with any arriving gas far away. An imaginary wavenumber is from DFT's curvature along a direction that the optimiser's model gave, so its size is roughly a lower limit. An atom's moment is that within its Voronoi cell. A slab's gap and edges are those of the whole thin slab at its k-points, surface states and underside included, so they aren't the material's own. Where a molecule has no bound empty level, its LUMO is a state of its box. The dipole is the whole cell's, and is positive where its positive end is on top. Bader's charges are from VASP's smooth valence density, in basins that critic2 found, and in tests lay up to 0.23 e from those of our DFT code (about 6% of Si's, and 10% of H's). ", "in_order": [{"state": "the surface before the step", "is": "a minimum", "lengths_Å": {"Si72–O70": 1.63}, "bonded_neighbours_Å": {"O70": "Si72 1.63, Si79 1.64", "Si72": "F94 1.58, O60 1.63, O70 1.63, O91 1.65"}, "bader_charges_e": {"O70": -1.63, "Si72": 3.26}, "gap_eV": {"r²SCAN+rVV10": 5.83, "HSE06-D3(BJ)": 6.94}, "band_edges_from_the_vacuum_eV": {"r²SCAN+rVV10": {"highest_filled": -8.04, "lowest_empty": -2.21}, "HSE06-D3(BJ)": {"highest_filled": -8.98, "lowest_empty": -2.03}}, "dipole_e_Å": -0.43, "angles_deg": {"Si72–O70–Si79": 159}}, {"state": "the arriving gas", "is": "a molecule of Cl₂", "lengths_Å": {"Cl95–Cl96": 1.99}, "bonded_neighbours_Å": {"Cl95": "Cl96 1.99", "Cl96": "Cl95 1.99"}, "bader_charges_e": {"Cl95": 0.0, "Cl96": 0.0}, "homo_lumo_gap_eV": {"r²SCAN+rVV10": 3.5, "HSE06-D3(BJ)": 4.8}}, {"state": "the adsorbed complex", "is": "a minimum off the path, the lowest that was found with the gas whole, which may lie at another site", "energy_eV": -0.36, "lengths_Å": {"Cl95–Cl96": 1.99, "Cl95–H93": 2.49, "Cl95–Si71": 3.41}, "bonded_neighbours_Å": {"Si71": "O65 1.65, O66 1.66, O78 1.68, O90 1.68", "H93": "O92 0.96", "Cl95": "Cl96 1.99", "Cl96": "Cl95 1.99"}, "bader_charges_e": {"Si71": 3.21, "H93": 0.67, "Cl95": 0.0, "Cl96": 0.02, "sum over the atoms from the gas": 0.01}, "gap_eV": {"r²SCAN+rVV10": 3.4, "HSE06-D3(BJ)": 4.78}, "dipole_e_Å": -0.43}, {"state": "the path's start", "is": "a minimum", "energy_eV": -0.32, "lengths_Å": {"Si72–Cl95": 4.93, "O70–Cl96": 5.66, "Cl95–Cl96": 2.0, "Si72–O70": 1.63}}, {"state": "the saddle", "is": "a saddle", "energy_eV": 3.08, "lengths_Å": {"Si72–Cl95": 3.24, "O70–Cl96": 1.92, "Cl95–Cl96": 3.1, "Si72–O70": 1.79}, "angles_deg": {"Cl96–Cl95–Si72": 58, "O70–Si72–Cl95": 66, "Cl95–Cl96–O70": 69, "Si72–O70–Cl96": 111}, "bonded_neighbours_Å": {"O70": "Si79 1.78, Si72 1.79, Cl96 1.92", "Si72": "F94 1.56, O91 1.62, O60 1.63, O70 1.79", "Cl95": "none", "Cl96": "O70 1.92"}, "bader_charges_e": {"O70": -1.29, "Si72": 3.24, "Cl95": -0.43, "Cl96": 0.09, "sum over the atoms from the gas": -0.34}, "moments_muB": {"cell": 0.0, "Cl95": 0.43, "Cl96": -0.26, "O70": -0.16}, "gap_eV": {"r²SCAN+rVV10": 0.4, "HSE06-D3(BJ)": 0.97}, "dipole_e_Å": -0.98}, {"state": "the path's end", "is": "a minimum", "energy_eV": 0.12, "lengths_Å": {"Si72–Cl95": 2.01, "O70–Cl96": 1.7, "Cl95–Cl96": 3.44, "Si72–O70": 3.59}, "bonded_neighbours_Å": {"O70": "Si79 1.65, Cl96 1.70", "Si72": "F94 1.58, O91 1.64, O60 1.64, Cl95 2.01", "Cl95": "Si72 2.01", "Cl96": "O70 1.70"}, "bader_charges_e": {"O70": -1.06, "Si72": 3.18, "Cl95": -0.74, "Cl96": 0.23, "sum over the atoms from the gas": -0.51}, "gap_eV": {"r²SCAN+rVV10": 4.17, "HSE06-D3(BJ)": 5.66}, "dipole_e_Å": -0.44, "other_bonds_since_the_reactants": "O50–Si71 formed"}]}, "structures": {"about": "Positions in Å of the reacting groups and the atoms that hold them, with the vacuum along +z. The minima and saddles are r²SCAN+rVV10's. The slab is periodic in its plane, so two bonded atoms may be printed a cell apart.", "the path's start": "O60 8.06 5.90 13.15; O70 9.82 6.13 15.12; Si72 8.30 5.67 14.74; Si79 11.43 6.35 14.96; O91 7.86 4.17 15.28; F94 7.34 6.65 15.53; Cl95 11.24 2.12 16.49; Cl96 13.07 2.04 17.29", "the saddle": "O60 8.08 5.90 13.14; O70 9.65 6.61 15.06; Si72 8.13 5.70 14.76; Si79 11.42 6.46 15.02; O91 7.83 4.18 15.23; F94 7.06 6.62 15.43; Cl95 9.36 5.24 17.72; Cl96 9.36 8.01 16.34", "the path's end": "O60 7.75 5.87 13.19; O70 9.84 7.07 15.23; Si72 6.73 5.47 14.42; Si79 11.42 6.65 15.02; O91 7.05 4.08 15.24; F94 5.29 5.32 13.78; Cl95 6.62 6.92 15.80; Cl96 9.44 8.68 14.90"}, "notes_on_the_results": {"doubts": ["By the path's end, O50–Si71 formed too. The equation doesn't show that, and the energies include it.", "Another proposed path, which might be lower, came to nothing in DFT. It reacted in another way first.", "The single point of the saddle, whose energy is the one used, lies 0.15 eV below the run that made its structure, so the two are probably in different electronic states."]}, "run_times": ["search for the lowest product with the learned potential PET-MAD and D3(BJ), 2 runs (96 atoms): 305 to 422 s each on 16 vCPUs (Intel Xeon).", "search for the step's paths with the learned potential PET-MAD and D3(BJ) (96 atoms): 4,359 s on 16 vCPUs (AMD EPYC).", "starts for a second search with the learned potential PET-MAD and D3(BJ) (96 atoms): 467 s on 8 vCPUs (AMD EPYC).", "searches for saddles and their ends with a learned potential, and not DFT (96 atoms): 163 s on one shared H100.", "first guesses at the step's saddles with the learned potential PET-MAD and D3(BJ) (96 atoms): 238 s on 16 vCPUs (Intel Xeon).", "relaxations with a learned potential, and not DFT (96 atoms): 57 s on one shared H100.", "checks of the proposed structures with the learned potential PET-MAD and D3(BJ) (96 atoms): 24 s on 8 vCPUs (Intel Xeon).", "single points of a molecule or a capped cluster in HSE06-D3(BJ), ωB97M-V, r²SCAN+rVV10, in a triple-zeta basis, in PySCF (2 atoms): 11 s on 8 vCPUs (Intel Xeon)."]}